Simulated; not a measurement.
{"formula": "Rh5ZnIn4", "space_group": "P4/mmm", "property": "optical response and colour of a metal", "method": {"name": "r²SCAN", "program": "dft", "known_error": "In our tests on 21 metals, its reflectance near 633 nm missed the measured one by 4 percentage points in the median, but by 19 to 28 in copper, TiN and AuAl₂, and in an earlier test by 38 in VN."}, "notes": ["The spectrum is that of independent particles, without local fields or spin–orbit coupling. The free electrons' damping isn't calculated, but taken as 0.1 eV. The transitions between bands are smeared by 0.1 eV, and their lifetimes, which would smooth peaks and dips, are left out.", "A reflectance is a flat surface's at normal incidence, and the colour is that of its mirror reflection in daylight. They and ε are means over polarisations. The film is free-standing and has that mean ε, and the sunlight is AM1.5G. The sphere is far smaller than the wavelength, and a value for a range is a mean over photon energy.", "The lowest plasmon is taken as the first energy at which ε₁ rises through zero with an ε₂ under 2, or under 5 if that zero is sharp. The strongest peak of energy loss can lie far higher. Over 8 eV ε₁ often grazes zero, so the plasmon can be many eV wide, and another zero could have counted. Its energy hasn't been tested against measurement."], "caution": "The crystal's structure or ground state is in some doubt; see the notes after the results.", "structure": {"cell": {"a": 3.168, "c": 15.749}, "sites": [["Rh", "1a", 0, 0, 0], ["Rh", "2g", 0, 0, 0.2048], ["Rh", "2g", 0, 0, 0.4093], ["Zn", "1d", 0.5, 0.5, 0.5], ["In", "2h", 0.5, 0.5, 0.1032], ["In", "2h", 0.5, 0.5, 0.3101]], "relaxed_in": "r²SCAN", "starting_structure": "a guess, made by putting other elements into a known structure and scaling its cell"}, "values": {"unscreened_plasma_energy_of_free_electrons_eV": 4.45, "least_unscreened_plasma_energy_over_polarisations_eV": 4.09, "polarisation_of_plasmon_and_onset": "across c", "lowest_plasmon_eV": 12.83, "interband_onset_eV": null, "reflectance_percent": {"450 nm": 46, "550 nm": 51, "633 nm": 53, "650 nm": 53}, "permittivity_at_633_nm": {"ε1": -0.1, "ε2": 19}, "interband_ε2": {"0.5 eV": 23, "0.75 eV": 26, "1 eV": 24, "1.25 eV": 22, "1.5 eV": 20, "2 eV": 19, "3 eV": 11, "5 eV": 8.2}, "plasmonic_quality_−ε1/ε2_at_633_nm": 0.01, "colour_CIELAB": {"L*": 77, "a*": 1, "b*": 5, "C*": 5}, "sunlight_absorbed_by_an_opaque_piece_percent": 46, "daylight_through_a_10_nm_film_percent": 28, "width_of_hyperbolic_range_eV": 0.0, "absorption_of_a_small_sphere_in_water_um2_per_um3": {"400 to 700 nm": 18, "700 to 1350 nm": 6.3}, "mean_interband_ε2_from_800_to_2500_nm": 23}, "ground_state": {"method": "r²SCAN", "program": "dft", "energy_above_hull_meV_per_atom": 4, "magnetic_order": "none"}, "notes_on_the_results": {"notes": ["The free electrons' plasma energy is 4.45 eV (4.6 across c and 4.1 along c). The plasmon is given for light polarised across c, where the crystal conducts best. That polarisation's ε₁ first rises through zero at 1.26 eV, but with an ε₂ of 23 that is too damped to count as a plasmon. The lowest zero that is sharp, or has little loss, is the plasmon at 12.83 eV.", "Up to 8 eV, the mean ε₂ of the transitions between bands has local peaks of 11 at 5.2 eV and 9.9 at 7.0 eV. For light polarised across c, the ε₂ of the transitions between bands is already over 1 at 0.3 eV, the lowest energy that is looked at, so no onset is given. A clear window, in which it stays under 1 just above the plasmon, is looked for only where the plasmon lies under 5 eV.", "Between 0.5 and 5 eV, a small sphere of it in water absorbs with its most prominent peak at 3.80 eV, where its cross-section for each volume is 47 μm² per μm³ and ε is 0.17 + 6.4i for the polarisation that absorbs most. The sphere's plasmon needs ε₁ near −3.5 and a small ε₂.", "The remaining notes are on the crystal's structure and ground state.", "The crystal's relaxation moved far from the starting structure."]}, "run_times": {"this_property": ["r²SCAN single point with independent-particle optics (10 atoms, 392 k-points, 149 bands, k·p interpolation between the k-points): 2.0 min on 4 vCPUs (Intel Xeon)."]}}